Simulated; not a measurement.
{"formula": "Mo3Si", "space_group": "Pm-3n", "property": "relaxed structure and ground state", "method": {"name": "PBE", "program": "dft", "in_general": "The crystal is relaxed with density functional theory in a plane-wave PAW code, using PBE, a GGA functional, with spin. DFT starts from a learned potential's guess (PET-MAD or PET-OMat) where that lies near the starting structure, and from the starting structure too where the guess goes far. A few collinear magnetic orders are tried wherever a moment survives, and the relaxation keeps the starting symmetry unless such an order lowers it. All this is at 0 K, for perfectly ordered crystals, without zero-point energy, spin–orbit coupling, a Hubbard U or long-range dispersion forces."}, "structure": {"cell": {"a": 4.906}, "sites": [["Mo", "6c", 0.25, 0, 0.5], ["Si", "2a", 0, 0, 0]], "relaxed_in": "PBE", "starting_structure": "a measured one from the Crystallography Open Database", "before_relaxation": {"space_group": "Pm-3n", "cell": {"a": 4.889}, "sites": [["Mo", "6c", 0.25, 0, 0.5], ["Si", "2a", 0, 0, 0]]}}, "values": {"volume_Å3_per_atom": 14.76, "density_g_per_cm3": 8.88, "formation_energy_eV_per_atom": -0.319, "band_gap_eV": 0.0, "magnetic_order": "none"}, "measured": ["Measured at an unlisted temperature: a = 4.889 Å (Dopovidi Akademii Nauk Ukrains'koi RSR, Seriya A: Fiziko-Tekhnichni ta Matematichni Nauki, page 553, 1970; COD 1539541). The relaxed volume is 1.1% larger."], "notes_on_the_results": {"notes": ["Relaxed Mo₃Si: space group Pm-3n, 8 atoms in the primitive cell, 14.76 Å³ per atom, 8.88 g/cm³", "Neighbours: Mo has 10 Mo (2 at 2.45 and 8 at 3.00 Å) and 4 Si at 2.74 Å. Si has 12 Mo at 2.74 Å [icosahedron].", "Formation energy: −0.319 eV per atom, from bcc Mo (space group Im-3m) and Si (space group Fd-3m).", "Magnetism: no moments. No lower state came from starting with parallel spins.", "Band gap (PBE): none, so it is a metal. The density of states at the Fermi level, averaged over about 0.1 eV, is 0.47 per eV per atom."]}, "run_times": {"this_calculation": ["PBE single point, 5 runs (8 atoms): from 4 s (5×5×5 k-mesh, spin-polarised) to 7 s (7×7×7 k-mesh, spin-polarised, light settings) on 4 vCPUs (Intel Xeon), summing to 26 s.", "PBE relaxation (8 atoms, 500 k-points, 5 steps): 7 s on 4 vCPUs (Intel Xeon).", "PBE single point with band energies (8 atoms, 500 k-points, bands at 85 k-points): 27 s on 4 vCPUs (Intel Xeon).", "Together these used 4.0 vCPU-minutes."]}}